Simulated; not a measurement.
{"material": "amorphous SiO₂/largely crystalline HfO₂ with an oxide layer of 50% Al and 50% Ta", "family": "dipole layers between amorphous silica and largely crystalline hafnia", "design": {"dopant": "Ta", "codopant": "Al", "share": 50}, "added_cations_1e14_per_cm2": {"Al": 3.63, "Ta": 3.63}, "method": "Learned potentials made this structure. NEP89 quenched the two films, and PET-MAD relaxed them, and then, with every mass set to 25 u, melted the middle of the stack at 5000 K, held it at 3200 K for 4.5 ps, cooled it to 1400 K in 9 ps and then to 100 K, and relaxed it. r²SCAN at 500 eV (PAW, Γ point, dipole correction) then relaxed it for up to 12 steps, towards 0.12 eV/Å. Atoms tagged 0 stayed where the potentials put them, and those tagged 2 moved as one body. The undoped stacks' and crystalline oxides' values were calculated beforehand in the DFT code, with the same PAW files. A threshold shift is the vacuum step of a blank, which is the same stack with a layer of HfO₂, less this stack's.", "check_against_measurements": "This method missed its check: for six elements, differences between mean shifts were 0.32 V off, where 0.25 was allowed and predicting no change gives 0.44. That supports a large change's direction, and not its size. The other quantities are unchecked. Measured with Al alone, in other stacks: +40 mV for each 10¹⁴/cm² (Suarez-Segovia et al., IEEE Electron Device Letters), and +0.12 V for 0.56 nm of its oxide (Zheng et al., IEEE Transactions on Electron Devices, 2022).", "limits": "There is no silicon channel, gate metal or fixed charge, and the layer was put at the interface by hand. The potentials have no explicit long-range electrostatics. PET-MAD's energies favour large dipoles more than r²SCAN's do, so it probably exaggerates differences between layers. The slab's free faces can set its gap. The melt's height is fixed by an assumed volume for each oxide, which the added thickness mostly repeats.", "note": "This is one small glass. Its step scatters from glass to glass by 0.6 to 1.2 V, depending on the layer, so only the mean of many is a prediction. A state's shares are as the DFT code divides it among the atoms, and another division would give other shares.", "zero_of_the_shifts": "The blank only adds HfO₂ to HfO₂, which should shift nothing, yet its vacuum step lies 0.26 ± 0.05 V from that of the stack with no layer, for an unknown cause. So the zero of these shifts is unsure by about that much, and those from the blank were mostly more negative than the measured ones.", "threshold_shift_of_all_cells_V": {"mean": 0.101, "standard_error": 0.066, "cells": 125, "mean_from_the_stack_with_no_layer": 0.368}, "r2SCAN": {"vacuum_step_hafnia_less_silica_eV": -2.128, "slab_gap_eV": 3.36, "highest_filled_state_shares": {"Si": 0.03, "O": 0.95, "Hf": 0.0, "Al": 0.01, "Ta": 0.01}, "lowest_empty_state_shares": {"Si": 0.01, "O": 0.36, "Hf": 0.09, "Al": 0.0, "Ta": 0.53}, "threshold_shift_V": 0.211, "largest_force_left_eV_per_angstrom": 0.115, "dopants": {"Al": {"effective_coordination_number": 4.1, "oxygen_bond_angstrom": 1.78, "share_of_its_oxygens_on_Si": 0.33, "share_of_its_oxygens_on_Hf": 0.67}, "Ta": {"effective_coordination_number": 4.84, "oxygen_bond_angstrom": 1.923, "share_of_its_oxygens_on_Si": 0.41, "share_of_its_oxygens_on_Hf": 0.47}}, "Si_O_Si_bridges": 41, "oxygens_on_one_Si": 14, "O_O_bonds": 0}, "structure_from_the_learned_potentials": {"cell_angstrom": [10.5, 10.5, 29.0], "elements": "Si Si O O Si O Si O O O O O Si O O O Si O O O O Si O O Si O O O O O Si O O O O O O Si O O Si O O O Si O O O O O O Si O Si O O O Si O Si Si O Si Si Si Si Si O Si O Si O O O O Hf O Hf O O Hf O O Hf Hf Hf O Hf Hf O Hf O O O O O O O O Hf Hf O O O Hf Hf O Hf O O O O O Hf O O Hf Hf O O O Hf O O O O O Hf O O O Hf Hf O O O O Hf Hf Hf O O O O O O Al O Ta O O Ta Ta O O O Al O O O O Ta O Al O O Al O", "tags": "111011001010100101001111001110011000111011100111001000000111101000000110222122221111121121111222212122212212221121122211112111211122212211212121111111111111111111111111", "positions_angstrom": [[0.313, 7.844, 11.025], [0.713, 4.891, 11.365], [9.65, 7.739, 9.908], [8.092, 8.083, 7.733], [0.256, 2.95, 9.082], [7.794, 9.156, 13.965], [3.524, 4.917, 7.759], [3.116, 3.634, 6.814], [3.24, 0.414, 10.779], [4.098, 6.416, 5.267], [4.336, 4.76, 11.913], [0.769, 2.7, 5.838], [2.19, 10.148, 11.73], [2.774, 8.664, 6.237], [2.64, 6.227, 7.4], [7.534, 1.374, 9.741], [5.498, 5.743, 5.899], [0.599, 4.355, 9.804], [1.29, 6.825, 5.311], [4.812, 10.078, 5.831], [5.294, 9.517, 10.066], [4.432, 5.364, 10.443], [1.888, 4.324, 12.328], [7.488, 2.723, 11.863], [6.309, 0.128, 6.025], [5.06, 5.32, 7.406], [7.601, 5.512, 11.622], [4.326, 7.008, 10.564], [3.388, 4.736, 9.363], [6.863, 2.955, 7.468], [2.055, 2.389, 6.794], [5.071, 1.631, 9.224], [2.787, 9.862, 13.244], [10.346, 6.828, 7.652], [1.585, 2.335, 8.352], [8.13, 5.674, 8.746], [1.026, 0.654, 12.26], [7.508, 1.226, 11.372], [7.942, 3.798, 14.254], [6.619, 6.899, 5.843], [10.165, 1.4, 11.838], [10.338, 2.03, 10.354], [6.832, 7.428, 10.136], [3.594, 10.123, 8.266], [2.75, 7.057, 6.006], [1.086, 6.46, 11.177], [5.865, 4.945, 9.825], [6.425, 0.357, 12.249], [6.418, 1.572, 5.266], [9.166, 7.465, 5.411], [8.896, 0.412, 11.698], [3.431, 10.082, 6.66], [10.021, 4.987, 5.901], [7.791, 7.989, 6.126], [2.642, 0.963, 6.296], [6.151, 4.342, 5.292], [6.517, 0.387, 7.61], [5.52, 8.097, 10.786], [1.477, 8.977, 10.868], [4.32, 0.216, 9.574], [6.544, 4.176, 15.099], [9.66, 3.036, 7.821], [7.175, 5.822, 10.123], [9.029, 7.041, 8.572], [10.364, 6.546, 6.041], [6.956, 3.012, 5.835], [6.589, 1.735, 8.496], [8.534, 3.008, 5.439], [9.867, 3.431, 6.246], [9.884, 4.598, 12.15], [6.32, 9.594, 13.262], [7.341, 9.453, 5.573], [5.977, 7.403, 23.728], [8.37, 9.152, 21.721], [3.17, 0.402, 23.676], [8.157, 5.965, 19.645], [5.648, 2.153, 21.917], [9.786, 0.399, 22.206], [5.977, 0.403, 23.728], [3.12, 9.154, 21.719], [2.521, 8.747, 19.652], [5.869, 0.256, 17.326], [4.294, 3.974, 20.108], [4.346, 9.798, 16.392], [9.405, 2.388, 15.067], [7.121, 9.152, 23.306], [1.58, 3.786, 19.754], [3.049, 2.344, 19.504], [4.535, 7.403, 22.201], [9.77, 4.128, 16.189], [0.586, 0.18, 17.32], [3.944, 3.258, 17.751], [8.176, 0.972, 15.521], [5.648, 5.652, 21.916], [3.119, 2.154, 21.719], [0.728, 0.399, 23.732], [3.119, 5.656, 21.719], [5.27, 4.005, 14.175], [8.418, 3.904, 23.68], [0.032, 4.018, 18.218], [1.873, 5.65, 23.306], [5.977, 3.904, 23.73], [0.398, 9.151, 21.918], [3.828, 1.077, 15.516], [7.122, 5.652, 23.306], [1.873, 2.15, 23.306], [9.774, 2.126, 17.998], [7.122, 2.152, 23.307], [0.727, 3.901, 23.734], [3.168, 3.902, 23.674], [3.825, 8.815, 18.135], [7.212, 7.781, 19.19], [8.369, 2.154, 21.722], [8.803, 9.208, 19.52], [1.706, 7.031, 19.774], [3.169, 7.403, 23.677], [9.785, 7.4, 22.206], [4.536, 3.904, 22.202], [6.417, 3.518, 16.543], [9.198, 3.97, 19.892], [9.28, 5.772, 17.948], [2.859, 5.479, 19.55], [0.397, 5.65, 21.92], [0.001, 9.516, 15.026], [1.671, 4.984, 17.629], [8.559, 7.85, 16.053], [0.397, 2.151, 21.921], [5.397, 7.254, 18.326], [6.444, 5.353, 18.706], [0.838, 9.33, 18.762], [0.729, 7.4, 23.731], [1.874, 9.149, 23.305], [9.785, 3.9, 22.207], [7.297, 0.167, 19.699], [8.418, 7.403, 23.681], [8.418, 0.401, 23.679], [6.542, 2.474, 19.008], [8.472, 1.938, 19.595], [4.537, 0.404, 22.203], [7.45, 9.728, 16.187], [5.648, 9.153, 21.916], [9.728, 0.444, 20.154], [8.369, 5.654, 21.721], [9.525, 7.402, 20.137], [9.891, 2.263, 13.183], [8.952, 9.912, 17.61], [5.689, 3.79, 18.136], [4.35, 0.692, 19.908], [3.419, 4.004, 13.418], [4.037, 5.843, 17.752], [5.599, 9.846, 14.691], [2.3, 0.729, 14.581], [9.518, 8.286, 14.2], [9.958, 6.41, 14.578], [1.858, 1.302, 18.351], [2.224, 9.912, 16.192], [8.261, 4.137, 12.438], [7.058, 5.728, 15.509], [5.715, 8.375, 12.394], [0.762, 1.548, 15.54], [5.876, 8.293, 16.678], [8.85, 5.922, 16.015], [2.908, 4.714, 15.086], [3.154, 4.606, 16.787], [4.301, 7.259, 20.075], [2.922, 2.213, 13.514], [5.855, 0.81, 18.989], [10.079, 8.227, 12.433]]}, "structure_after_r2SCAN": {"cell_angstrom": [10.5, 10.5, 29.0], "elements": "Si Si O O Si O Si O O O O O Si O O O Si O O O O Si O O Si O O O O O Si O O O O O O Si O O Si O O O Si O O O O O O Si O Si O O O Si O Si Si O Si Si Si Si Si O Si O Si O O O O Hf O Hf O O Hf O O Hf Hf Hf O Hf Hf O Hf O O O O O O O O Hf Hf O O O Hf Hf O Hf O O O O O Hf O O Hf Hf O O O Hf O O O O O Hf O O O Hf Hf O O O O Hf Hf Hf O O O O O O Al O Ta O O Ta Ta O O O Al O O O O Ta O Al O O Al O", "tags": "111011001010100101001111001110011000111011100111001000000111101000000110222122221111121121111222212122212212221121122211112111211122212211212121111111111111111111111111", "positions_angstrom": [[0.417, 7.822, 10.933], [0.76, 4.874, 11.227], [9.676, 7.705, 9.911], [8.092, 8.083, 7.733], [0.261, 2.966, 9.041], [7.788, 9.082, 13.705], [3.524, 4.917, 7.759], [3.116, 3.634, 6.814], [3.26, 0.457, 10.716], [4.098, 6.416, 5.267], [4.293, 5.048, 11.908], [0.769, 2.7, 5.838], [2.219, 10.117, 11.601], [2.774, 8.664, 6.237], [2.64, 6.227, 7.4], [7.574, 1.448, 9.719], [5.498, 5.743, 5.899], [0.578, 4.417, 9.663], [1.29, 6.825, 5.311], [4.812, 10.078, 5.831], [5.36, 9.57, 9.962], [4.418, 5.452, 10.369], [1.916, 4.112, 12.062], [7.529, 2.733, 11.913], [6.309, 0.128, 6.025], [5.06, 5.32, 7.406], [7.614, 5.534, 11.616], [4.307, 7.09, 10.314], [3.385, 4.718, 9.358], [6.863, 2.955, 7.468], [2.055, 2.389, 6.794], [5.081, 1.671, 9.211], [2.839, 9.761, 13.077], [10.346, 6.828, 7.652], [1.585, 2.335, 8.352], [8.13, 5.674, 8.746], [1.043, 0.59, 12.201], [7.552, 1.265, 11.336], [8.016, 3.944, 14.269], [6.619, 6.899, 5.843], [10.213, 1.41, 11.792], [10.386, 2.069, 10.335], [6.855, 7.431, 10.092], [3.594, 10.123, 8.266], [2.75, 7.057, 6.006], [1.195, 6.44, 11.132], [5.862, 4.951, 9.845], [6.433, 0.36, 12.099], [6.418, 1.572, 5.266], [9.166, 7.465, 5.411], [8.932, 0.441, 11.657], [3.431, 10.082, 6.66], [10.021, 4.987, 5.901], [7.791, 7.989, 6.126], [2.642, 0.963, 6.296], [6.151, 4.342, 5.292], [6.517, 0.387, 7.61], [5.515, 8.128, 10.634], [1.547, 8.971, 10.68], [4.343, 0.25, 9.53], [6.457, 4.145, 14.973], [9.66, 3.036, 7.821], [7.182, 5.824, 10.113], [9.029, 7.041, 8.572], [10.364, 6.546, 6.041], [6.956, 3.012, 5.835], [6.589, 1.735, 8.496], [8.534, 3.008, 5.439], [9.867, 3.431, 6.246], [9.927, 4.624, 12.015], [6.314, 9.575, 13.066], [7.341, 9.453, 5.573], [6.024, 7.288, 23.36], [8.416, 9.036, 21.353], [3.216, 0.287, 23.308], [8.181, 5.868, 19.303], [5.695, 2.037, 21.55], [9.833, 0.284, 21.839], [6.024, 0.288, 23.361], [3.167, 9.038, 21.351], [2.481, 8.65, 19.297], [5.883, 0.135, 17.077], [4.405, 3.848, 19.7], [4.333, 9.697, 16.131], [9.455, 2.303, 14.994], [7.168, 9.036, 22.938], [1.624, 3.641, 19.404], [3.01, 2.152, 19.139], [4.582, 7.287, 21.834], [9.945, 4.102, 15.877], [0.558, -0.085, 16.947], [3.828, 3.074, 17.454], [8.123, 0.929, 15.264], [5.695, 5.536, 21.548], [3.166, 2.038, 21.352], [0.774, 0.284, 23.364], [3.166, 5.54, 21.352], [5.304, 3.813, 13.949], [8.464, 3.788, 23.313], [0.048, 3.986, 17.874], [1.92, 5.534, 22.939], [6.024, 3.788, 23.362], [0.445, 9.036, 21.551], [3.822, 1.045, 15.402], [7.169, 5.536, 22.939], [1.919, 2.035, 22.939], [9.776, 2.087, 17.564], [7.169, 2.036, 22.939], [0.774, 3.785, 23.367], [3.215, 3.787, 23.307], [3.784, 8.644, 17.805], [7.262, 7.694, 18.809], [8.416, 2.038, 21.354], [8.864, 9.087, 19.178], [1.758, 6.91, 19.477], [3.216, 7.288, 23.31], [9.832, 7.285, 21.839], [4.583, 3.788, 21.835], [6.308, 3.495, 16.411], [9.26, 3.866, 19.555], [9.22, 5.639, 17.576], [2.894, 5.356, 19.211], [0.444, 5.535, 21.552], [-0.129, 9.428, 15.027], [1.714, 4.957, 17.343], [8.493, 7.678, 15.788], [0.444, 2.035, 21.554], [5.435, 7.135, 17.995], [6.449, 5.272, 18.501], [0.731, 9.063, 18.392], [0.776, 7.285, 23.364], [1.921, 9.034, 22.938], [9.832, 3.785, 21.84], [7.358, 0.076, 19.394], [8.465, 7.287, 23.313], [8.465, 0.286, 23.311], [6.571, 2.385, 18.735], [8.515, 1.838, 19.223], [4.584, 0.288, 21.836], [7.418, 9.66, 15.927], [5.694, 9.038, 21.548], [9.79, 0.356, 19.78], [8.416, 5.539, 21.354], [9.569, 7.274, 19.787], [9.953, 2.308, 13.111], [8.939, 9.842, 17.298], [5.555, 3.74, 18.042], [4.399, 0.561, 19.592], [3.456, 3.911, 13.186], [4.142, 5.629, 17.437], [5.616, 9.865, 14.48], [2.368, 0.688, 14.357], [9.49, 8.219, 14.035], [9.828, 6.31, 14.227], [1.883, 0.934, 18.134], [2.236, 9.731, 15.825], [8.33, 4.168, 12.394], [6.84, 5.727, 15.35], [5.639, 8.369, 12.249], [0.816, 1.432, 15.32], [5.848, 8.217, 16.361], [8.732, 5.734, 15.64], [2.869, 4.597, 14.808], [3.16, 4.462, 16.494], [4.344, 7.146, 19.727], [3.075, 2.078, 13.227], [5.911, 0.722, 18.714], [10.254, 8.283, 12.346]]}, "run_times": ["melt and quench of 2 cells with the learned potential PET-MAD, 64 runs (168 atoms): 2,241 to 5,120 s each on 4 vCPUs (AMD EPYC, Intel Xeon).", "r²SCAN relaxation, 128 runs (168 atoms): 85 to 1,260 s each on 16 vCPUs (AMD EPYC, Intel Xeon).", "HSE06 single point, 3 runs (168 atoms): 426 to 1,190 s each on 16 vCPUs (AMD EPYC, Intel Xeon)."]}